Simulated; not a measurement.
{"material": "amorphous As₄₆Ge₂₀Se₃₄", "nominal_atomic_percent": {"As": 46.0, "Ge": 20.0, "Se": 34.0}, "how_its_cells_were_made": "A learned potential (a NEP) cooled 6 melts of about 100 atoms (starting temperature 1200 K) at 0.7 K/ps, under 0.3 GPa, and another, PET-MAD, annealed them. VASP, in r²SCAN+rVV10 without spin, then relaxed each glass's atoms and volume at 0 K. The melts were cooled under a load, which was chosen to bring six trial glasses near their measured densities. So fast a quench leaves more disorder than a real glass has, and the composition may really crystallise or unmix.", "cell": "Number 3 of 6. One cell's values scatter about the glass's.", "atoms_in_the_cell": {"As": 46, "Ge": 20, "Se": 34}, "structure": {"method": "A learned potential's quench, last relaxed in r²SCAN+rVV10 by our DFT code.", "cubic_cell_side_angstrom": 14.065, "positions_angstrom": {"As": [[11.38, 12.74, 5.6], [12.5, 10.53, 8.58], [8.28, 7.54, 11.15], [0.65, 5.93, 10.1], [1.59, 7.76, 2.62], [2.77, 2.72, 1.0], [11.07, 8.59, 5.75], [1.61, 11.81, 9.35], [12.04, 7.13, 4.07], [7.41, 2.22, 10.41], [7.11, 8.81, 9.36], [9.79, 3.08, 8.02], [0.32, 13.52, 8.05], [2.5, 4.69, 2.48], [5.67, 10.38, 10.54], [13.01, 10.04, 6.15], [2.03, 11.7, 5.75], [0.26, 2.54, 0.57], [8.85, 9.46, 12.63], [3.19, 3.58, 6.02], [8.22, 13.15, 11.45], [10.36, 4.45, 6.06], [11.96, 12.87, 8.1], [3.84, 12.81, 9.16], [4.16, 6.62, 5.13], [8.0, 4.35, 9.23], [3.76, 3.82, 13.09], [8.1, 7.78, 4.01], [3.47, 9.31, 10.86], [0.84, 13.37, 11.2], [12.13, 2.87, 5.48], [9.81, 9.77, 4.01], [8.42, 3.58, 4.71], [9.3, 0.66, 9.87], [0.96, 1.28, 9.63], [1.79, 2.96, 4.11], [13.97, 0.72, 2.22], [11.97, 8.0, 12.04], [4.83, 10.18, 2.79], [5.55, 8.89, 4.77], [9.44, 3.99, 2.5], [10.06, 13.49, 13.13], [10.03, 10.14, 8.75], [3.34, 1.18, 9.12], [1.17, 14.01, 5.8], [6.41, 1.83, 13.55]], "Ge": [[0.35, 6.78, 4.66], [10.13, 0.74, 6.44], [2.47, 5.92, 13.54], [0.12, 4.3, 5.27], [5.32, 7.22, 8.83], [5.96, 6.07, 6.75], [6.47, 9.92, 12.78], [4.19, 12.25, 6.76], [4.03, 7.21, 12.07], [3.19, 1.22, 6.67], [12.32, 8.33, 1.97], [2.8, 11.49, 3.45], [9.9, 6.33, 3.01], [7.21, 12.63, 1.29], [9.61, 11.18, 10.96], [2.01, 12.69, 0.28], [12.32, 5.25, 9.98], [11.61, 3.03, 3.07], [1.09, 10.14, 2.29], [10.42, 8.13, 10.09]], "Se": [[6.59, 11.71, 3.42], [12.8, 10.61, 2.46], [11.25, 6.65, 8.42], [0.49, 8.12, 6.6], [11.61, 12.0, 11.98], [5.02, 5.62, 10.52], [8.44, 13.66, 7.92], [0.99, 4.58, 12.05], [0.12, 7.32, 0.82], [4.8, 5.26, 3.22], [13.78, 13.25, 0.39], [6.4, 3.8, 7.46], [3.25, 8.41, 8.68], [7.16, 0.93, 1.6], [5.79, 3.96, 0.38], [1.24, 4.0, 7.41], [8.48, 2.58, 12.52], [13.3, 4.3, 1.92], [5.57, 7.96, 13.78], [9.28, 11.56, 5.57], [0.1, 8.07, 11.03], [11.84, 3.02, 9.29], [3.14, 13.51, 2.23], [5.08, 0.14, 5.73], [8.63, 1.2, 4.59], [11.55, 0.85, 2.2], [11.46, 5.68, 12.17], [1.94, 10.34, 0.04], [5.71, 10.41, 6.66], [10.25, 7.62, 1.0], [5.63, 11.97, 13.75], [8.13, 7.03, 6.3], [2.85, 13.83, 12.43], [9.4, 11.86, 0.8]]}}, "density": {"method": "The volume that VASP's r²SCAN+rVV10 gave after the learned potential's quench.", "known_error": "It was about 4% under the measured density in 32 chalcogenide glasses and films.", "g_per_cm3": 4.53}, "thermal_conductivity": {"method": "Calculated by the harmonic theory of Allen and Feldman, in r²SCAN+rVV10 without spin, by our plane-wave PAW DFT code. That relaxed the cell's atoms again at its volume, to 0.003 eV/Å, and found its force constants by perturbation theory, at 300 eV and Γ. They were interpolated to 4×4×4 wavevectors, with the long-ranged forces of the Born charges. A mode's diffusivity sums its couplings to the others by the heat flux, and we gave that sum's delta function a Gaussian's standard deviation of 0.45 meV, which is four spacings of the lower half of the modes. The modes have Bose–Einstein statistics, and the structure is frozen at every temperature. Anharmonicity, the long free paths of sound waves, any electrons' heat and a film's interfaces are left out.", "known_error": "It usually reads low, and it failed its check on changes. For about 35 chalcogenide glasses and films at room temperature, it gave a median of about 0.75 of the measured value, and 0.6 to 1.15 for eight in ten. Most bulk selenides read about 0.7, as did Ge₂Sb₂Te₅, the best-measured film, while one laboratory's films and two Te-rich glasses mostly read high. It followed the changes among bulk Ge–Ga–Se glasses, but among like tellurides it did worse than assuming none. Other temperatures are unchecked, and many such glasses soften or crystallise below 600 K.", "at_300_k_w_per_m_k": 0.16, "along_x_y_and_z_at_300_k_w_per_m_k": [0.142, 0.167, 0.171], "by_temperature_w_per_m_k": {"100 K": 0.142, "150 K": 0.152, "200 K": 0.157, "250 K": 0.159, "300 K": 0.16, "400 K": 0.161, "500 K": 0.162, "600 K": 0.162}}, "dielectric_response": {"method": "Perturbation theory in r²SCAN+rVV10 by our DFT code, on one shifted k-point, with the ions' part from the harmonic modes at Γ. One soft mode can dominate that part in a cell.", "known_error": "These weren't checked against measurements, and defect levels in a quenched cell's gap can inflate them. In 99 chalcogenide cells the electronic constant was a median 6% above that of a method in VASP, and the static one 9%. In this cell, the program warned that the k-points may be too few for this response.", "electronic_dielectric_constant": 10.9, "static_dielectric_constant": 15.6, "mean_born_charges_e": {"As": 0.25, "Ge": 1.83, "Se": -1.42}}, "run_times": ["r²SCAN+rVV10 relaxation, perturbation theory with a field and Allen–Feldman sums in our DFT code (100 atoms): 975 s on 16 vCPUs (AMD EPYC)."]}